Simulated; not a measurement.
{"formula": "Cs2SO4", "space_group": "Pnma", "property": "the electronic and static permittivities, Born charges and optical vibrations at Γ", "method": {"name": "the dielectric response, starting from the crystal as relaxed in r²SCAN0", "program": "our DFT code", "run_in": "r²SCAN0", "as_run": ["Our DFT code calculated the response to a field and the vibrations at Γ by perturbation theory in r²SCAN0, for the relaxed crystal. The force constants come from a coarser k-mesh than usual, and are corrected by the change that r²SCAN shows between the two."], "by_quantity": ["birefringence: r²SCAN0, of the electrons alone, at long wavelengths; in size", "refractive index: r²SCAN0, of the electrons alone, at long wavelengths"], "in_general": "Perturbation theory gives the electronic permittivity and, except in most magnets, the Born charges. Where it can't take the ground state's functional, another stands in. Harmonic vibrations give the ions' part. Against measurements, r²SCAN's electronic permittivity was typically 5% off (HSE06's 2%), at worst 31% high or 66% low, and the top frequency 3%. Across 120 crystals, r²SCAN's static permittivity was typically 4% off below 20, and 21% above. Our DFT code gives the electrons' response and force constants. A repeat uses VASP. Our own scripts take slopes where runs give only forces or Berry phases, impose symmetry and sum rules, find the modes, and apply Gonze and Lee's formulas."}, "notes": ["Our DFT code calculated the response to a field and the vibrations at Γ by perturbation theory in r²SCAN0, for the relaxed crystal. The force constants come from a coarser k-mesh than usual, and are corrected by the change that r²SCAN shows between the two."], "structure": {"cell": {"a": 8.24, "b": 6.236, "c": 10.926}, "sites": [["Cs", "4c", 0.0118, 0.25, 0.1989], ["Cs", "4c", 0.3256, 0.25, 0.9088], ["S", "4c", 0.2591, 0.25, 0.5827], ["O", "4c", 0.2033, 0.25, 0.4545], ["O", "4c", 0.4371, 0.25, 0.5878], ["O", "8d", 0.1958, 0.0573, 0.6444]], "relaxed_in": "r²SCAN0", "starting_structure": "a measured one from the Crystallography Open Database"}, "values": {"electronic_permittivity": 2.38, "static_permittivity": 6.6, "refractive_index": 1.542, "birefringence": 0.005, "lowest_optical_vibration_at_Γ_in_cm⁻¹": 39, "highest_vibration_at_Γ_without_the_longitudinal_shift_in_cm⁻¹": 1188, "highest_vibration_at_Γ_with_the_longitudinal_shift_in_cm⁻¹": 1207}, "notes_on_the_results": {"notes": ["Electronic permittivity ε∞, with the ions held: 2.37 along a, 2.38 along b and 2.38 along c, with a mean of 2.38. Well below the gap and above the vibrations, the mean gives a refractive index of 1.542, and the birefringence is 0.005.", "Born charges in e, as means over directions: Cs1 +1.39, Cs2 +1.35, S +3.39, O1 −1.55 (principal values −2.28, −1.21 and −1.15), O2 −1.49 (principal values −2.24, −1.13 and −1.08), O3 −1.55 (principal values −2.32, −1.18 and −1.14).", "Static permittivity, with the ions free and the cell held: 6.33 along a, 6.87 along b and 6.45 along c, with a mean of 6.55. Of the 4.17 that the ions add to the mean, 1.05 comes from the vibration at 107 cm⁻¹ (kinetic energy 50% O, 27% Cs and 22% S), 0.83 from that at 97 cm⁻¹ (63% O, 22% Cs and 14% S) and 0.68 from that at 86 cm⁻¹ (72% O, 17% Cs and 10% S). The lowest vibration that adds 0.1 or more is at 70 cm⁻¹ (94% Cs), and adds 0.12. The polar vibrations' mean frequency, weighted by what each adds and taken over inverse squares, is 103 cm⁻¹. That leaves out those under 69 cm⁻¹, which together add only 0.10.", "Optical vibrations at Γ, without the longitudinal shift, run from 39 to 1188 cm⁻¹, and number 81. The lowest one's kinetic energy is 79% Cs and 17% O, and the highest one's 54% O and 46% S. With the field that a long polar wave brings, the highest frequency in any direction is 1207 cm⁻¹."]}, "run_times": {"this_calculation": ["Our DFT code, r²SCAN0 DFPT Γ-point phonons with their ground state (28 atoms, 8 k-points): 26 min on 32 vCPUs (Intel Xeon).", "Our DFT code, r²SCAN DFPT Γ-point phonons with their ground state, 2 runs (28 atoms): 37 s (8 k-points) and 91 s (24 k-points) on 16 vCPUs.", "Our DFT code, r²SCAN0 single point (28 atoms, 8 k-points): 20 s on 16 vCPUs (AMD EPYC).", "Our DFT code, r²SCAN0 DFPT permittivity and Born charges with their ground state (28 atoms, 8 k-points): 5.9 min on 32 vCPUs (Intel Xeon).", "Together these used 18 vCPU-hours."]}}